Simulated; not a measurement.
{"formula": "Li2NiMn3O8", "space_group": "P4_332", "property": "band gap", "method": {"name": "HSE06, without phonons or spin–orbit coupling", "program": "dft", "known_error": "In our tests on 44 magnetic insulators of 3d metals, HSE06 missed the measured gap, mostly an edge of absorption, by 0.7 eV on average, and was usually too wide."}, "notes": ["The least direct gap is taken within one spin.", "HSE06's band edges were sought on its k-mesh, at points where the ground state's bands lie at or near their edges, and where its own levels pointed to a narrower gap. So a place that symmetry doesn't fix is usually taken from those bands, and is only rough.", "Excitations within a partly filled d shell can absorb light far below this gap.", "Coordinates of k are in the reciprocal axes of the conventional cell.", "The remaining notes are on the crystal's structure and ground state.", "r²SCAN+U can choose the wrong magnetic order, or give one to a crystal that really has none."], "values": {"band_gap_eV": 3.14, "gap_type": "between opposite spins", "valence_top_at": "near k = (0.33, 0.27, 0.27)", "conduction_bottom_at": "near k = (0.04, 0.03, 0.01)", "least_direct_gap_eV": 3.56, "least_direct_gap_at": "near k = (0.04, 0.03, 0.01)", "sizes_of_the_largest_moments_within_atomic_spheres_μB": {"Mn": 2.64, "Ni": 1.67}}, "measured": ["Measured: ordered moment 2.8 μB (for Mn, at 5 K, by neutron diffraction, on a powder).", "Measured: ordered moment 1.6 μB (for Ni, at 5 K, by neutron diffraction, on a powder).", "Measured: ordered moment 2.8 μB (cation-ordered cubic spinel, for Mn, 5 K, neutron powder diffraction).", "Measured: ordered moment 1.6 μB (cation-ordered cubic spinel, for Ni, 5 K, neutron powder diffraction)."], "structure": {"cell": {"a": 8.17}, "sites": [["Li", "8c", 0.5036, 0.5036, 0.5036], ["Ni", "4a", 0.125, 0.125, 0.125], ["Mn", "12d", 0.125, 0.6207, 0.6293], ["O", "8c", 0.3655, 0.3655, 0.3655], ["O", "24e", 0.1, 0.8745, 0.1073]], "relaxed_in": "r²SCAN+U (U = 2.4 eV on Ni and 1.7 eV on Mn)", "starting_structure": "a calculated one from the Materials Project"}, "ground_state": {"method": "r²SCAN+U", "program": "dft", "energy_above_hull_meV_per_atom": 0, "band_gap_eV": 2.05, "magnetic_order": "ferrimagnetic"}, "notes_on_the_results": {"notes": ["The valence top is in the minority spin, and the conduction bottom in the other."]}, "run_times": {"this_property": ["HSE06 single point with band energies (56 atoms, 2×2×2 k-mesh, bands at 2 k-points, spin-polarised): 1.8 min on 32 vCPUs (Intel Xeon)."]}}